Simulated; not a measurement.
{"formula": "Ti2ON2", "space_group": "P1", "property": "orbital make-up of the electronic states", "method": {"name": "r²SCAN, with Löwdin's projections of the states", "program": "our DFT code", "known_error": "In our tests on 61 crystals, our DFT code and VASP agreed within 0.05 eV on a centre and 1 point on a share nine times in ten, but another choice of orbitals often changes a share by 10 to 60% of itself, and typically moves a centre by 0.1 eV, or by 0.3 for an early metal's d and 0.7 for a metal's p."}, "notes": ["Our DFT code projects the states on free atoms' orbitals, made orthogonal by Löwdin's method, and our own script averages over energy, so counts and shares are approximate.", "A shell's centre is the mean energy of the middle 80% of its filled states, over all its element's atoms, and its marks are the means around their 10% and 90% points. Its count includes its share of the bonds, so a formally empty shell has one too.", "What a shell has below the lowest energy that is counted, as in the 2s bands of N, O and F, is left out, so its count can be short.", "Energies are from the valence-band top, and states are counted down to −12 eV. A shell may have gaps between its marks, so its centre is a mean and needn't be a level. Weight in a distant band can pull a mark far out, and the centre too.", "The shares of the highest filled and the lowest empty state are means over any states that are degenerate with them. Those within 0.3 eV can differ, since a flatter band nearby can outweigh that state.", "The rest of the states lies in shells that aren't named, such as most elements' outer s, or in no orbital, as between the atoms. Most metals' empty p shells aren't projected on, so their neighbours' counts and shares take in part of that weight.", "The remaining notes are on the crystal's structure and ground state.", "The gap in r²SCAN is typically 20 to 30% too narrow, by our tests."], "structure": {"cell": {"a": 8.154, "b": 8.168, "c": 8.165, "alpha": 109.5, "beta": 109.37, "gamma": 109.36}, "sites": [["Ti", "1a", 0, 0, 0], ["Ti", "1a", 0.0056, 0.5162, 0.4917], ["Ti", "1a", 0.0365, 0.2828, 0.8216], ["Ti", "1a", 0.2063, 0.2576, 0.5339], ["Ti", "1a", 0.2538, 0.0481, 0.7767], ["Ti", "1a", 0.2662, 0.5617, 0.311], ["Ti", "1a", 0.2936, 0.842, 0.0418], ["Ti", "1a", 0.452, 0.8022, 0.7549], ["Ti", "1a", 0.4885, 0.578, 0.0713], ["Ti", "1a", 0.5061, 0.0873, 0.5849], ["Ti", "1a", 0.5548, 0.3083, 0.3308], ["Ti", "1a", 0.7124, 0.7597, 0.5384], ["Ti", "1a", 0.7344, 0.0469, 0.2755], ["Ti", "1a", 0.7615, 0.5444, 0.7843], ["Ti", "1a", 0.7973, 0.3454, 0.0397], ["Ti", "1a", 0.97, 0.8103, 0.2512], ["O", "1a", 0.0169, 0.2776, 0.0603], ["O", "1a", 0.2433, 0.5927, 0.0566], ["O", "1a", 0.2844, 0.0965, 0.0655], ["O", "1a", 0.4779, 0.3268, 0.5606], ["O", "1a", 0.7028, 0.5421, 0.0168], ["O", "1a", 0.714, 0.7852, 0.7992], ["O", "1a", 0.7634, 0.8226, 0.3374], ["O", "1a", 0.9756, 0.2769, 0.5618], ["N", "1a", 0.0228, 0.7723, 0.0211], ["N", "1a", 0.0257, 0.5976, 0.2978], ["N", "1a", 0.2022, 0.7776, 0.7506], ["N", "1a", 0.2122, 0.0001, 0.5129], ["N", "1a", 0.2598, 0.5072, 0.5222], ["N", "1a", 0.2997, 0.3275, 0.8286], ["N", "1a", 0.4763, 0.4984, 0.2737], ["N", "1a", 0.4891, 0.8248, 0.5161], ["N", "1a", 0.5156, 0.0425, 0.3258], ["N", "1a", 0.5268, 0.0944, 0.8419], ["N", "1a", 0.5271, 0.8128, 0.0147], ["N", "1a", 0.7419, 0.2751, 0.2396], ["N", "1a", 0.7944, 0.3191, 0.7808], ["N", "1a", 0.7976, 0.5584, 0.5655], ["N", "1a", 0.9727, 0.0123, 0.7395], ["N", "1a", 0.9886, 0.0617, 0.2469]], "relaxed_in": "r²SCAN", "starting_structure": "a calculated one from the Materials Project"}, "values": {"filled_shells": {"Ti 3d": {"electrons_per_atom": 2.1, "centre_eV": -3.24, "lower_mark_eV": -5.2, "upper_mark_eV": -1.1}, "O 2p": {"electrons_per_atom": 4.9, "centre_eV": -4.02, "lower_mark_eV": -5.4, "upper_mark_eV": -1.6}, "N 2p": {"electrons_per_atom": 4.1, "centre_eV": -2.5, "lower_mark_eV": -4.7, "upper_mark_eV": -0.7}}, "shares_within_0.3_eV_of_the_valence_band_top_percent": {"N 2p": 71, "Ti 3d": 16, "O 2p": 9, "the rest": 3}, "shares_within_0.3_eV_of_the_conduction_band_bottom_percent": {"Ti 3d": 91, "N 2p": 5, "O 2p": 2, "the rest": 1}, "shares_of_the_highest_filled_state_percent": {"N 2p": 73, "Ti 3d": 15, "O 2p": 8, "the rest": 3}, "shares_of_the_lowest_empty_state_percent": {"Ti 3d": 91, "N 2p": 5, "O 2p": 2, "the rest": 1}}, "ground_state": {"method": "r²SCAN", "program": "our DFT code", "energy_above_hull_meV_per_atom": 62, "magnetic_order": "none"}, "run_times": {"this_property": ["Our DFT code, r²SCAN single point with density of states (40 atoms, 4×4×4 k-mesh, 9×9×9 k-mesh for the density of states): 16 min on 16 vCPUs (AMD EPYC)."]}}